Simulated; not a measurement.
{"formula": "Rh9Ir2Pt", "space_group": "P4/mmm", "property": "Bader charges", "method": {"name": "r²SCAN, with Bader's analysis of the density", "program": "our DFT code", "known_error": "In our tests on over 100 crystals, our DFT code's and VASP's mean charges of an element differed by 0.01 e in the median, and by about 0.3 e at most, in perchlorates, where our DFT code's match a calculation with all the electrons."}, "notes": ["A Bader charge is not an oxidation state: in a salt it's usually smaller, and in an alloy it also counts how the atoms share the space.", "Our own script averages the atoms' charges, and gives any maximum of the density on a bond between two like atoms of a non-metal or metalloid to those atoms.", "Electrons between the atoms, as in an electride, count as an atom's unless the density has a maximum there.", "The values leave out spin–orbit coupling."], "structure": {"cell": {"a": 3.817, "c": 11.463}, "sites": [["Rh", "1a", 0, 0, 0], ["Rh", "2e", 0, 0.5, 0.5], ["Rh", "2g", 0, 0, 0.3352], ["Rh", "4i", 0, 0.5, 0.1701], ["Ir", "2h", 0.5, 0.5, 0.3318], ["Pt", "1c", 0.5, 0.5, 0]], "relaxed_in": "r²SCAN", "starting_structure": "a calculated one from the Alexandria database"}, "values": {"mean_charges_e": {"Rh": 0.07, "Ir": -0.16, "Pt": -0.34}, "mean_basin_volumes_Å3": {"Rh": 13.4, "Ir": 15.2, "Pt": 15.9}}, "ground_state": {"method": "r²SCAN", "program": "our DFT code", "energy_above_hull_meV_per_atom": 4, "magnetic_order": "none"}, "run_times": {"this_property": ["Our DFT code, r²SCAN single point with Bader charges (12 atoms, 486 k-points): 36 s on 4 vCPUs (Intel Xeon)."]}}